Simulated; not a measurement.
{"formula": "SrMgAg2Zn2", "space_group": "P-3m1", "property": "electric field gradients and quadrupole couplings", "method": {"name": "r²SCAN", "program": "dft", "known_error": "In our tests on 74 crystals, 83 quadrupole couplings of various elements lay typically 10% from the measured ones, and within 25% four times in five, though small ones can be far off."}, "notes": ["The gradients are for atoms at rest. Vzz is the tensor's principal value of largest size. A coupling is the size of eQVzz/h, for the isotope's tabulated quadrupole moment Q (Stone, IAEA, INDC(NDS)-0833, 2021)."], "caution": "Some of these results are doubtful; see the notes after them.", "values": {"sites": {"Sr": {"Vzz_1e21_V_per_m2": -3.25, "asymmetry": 0.0, "isotope": "87Sr", "quadrupole_coupling_size_MHz": 24.0, "highest_NQR_line_MHz": 3.99}, "Mg": {"Vzz_1e21_V_per_m2": 0.75, "asymmetry": 0.0, "isotope": "25Mg", "quadrupole_coupling_size_MHz": 3.62, "highest_NQR_line_MHz": 1.08}, "Ag": {"Vzz_1e21_V_per_m2": 6.59, "asymmetry": 0.0}, "Zn": {"Vzz_1e21_V_per_m2": 4.56, "asymmetry": 0.0, "Vzz_axis": "along c (towards a neighbouring Ag)", "isotope": "67Zn", "quadrupole_coupling_size_MHz": 13.4, "highest_NQR_line_MHz": 4.03}}}, "structure": {"cell": {"a": 4.528, "c": 7.33}, "sites": [["Sr", "1a", 0, 0, 0], ["Mg", "1b", 0, 0, 0.5], ["Ag", "2d", "1/3", "2/3", 0.3142], ["Zn", "2d", "1/3", "2/3", 0.6931]], "relaxed_in": "r²SCAN", "starting_structure": "a calculated one from the Alexandria database"}, "ground_state": {"method": "r²SCAN", "program": "dft", "energy_above_hull_meV_per_atom": 24, "magnetic_order": "none"}, "notes_on_the_results": {"notes": ["At Sr, Mg and Ag, a coarser mesh of k-points may change the gradient by up to a quarter, or by 0.04 × 10²¹ V/m² where it is small."]}, "run_times": {"this_property": ["r²SCAN single point with electric field gradients (6 atoms, 3,564 k-points): 12 s on 16 vCPUs (AMD EPYC).", "r²SCAN single point with electric field gradients (6 atoms, 1,728 k-points): 27 s on 4 vCPUs (AMD EPYC).", "Together these used 5.0 vCPU-minutes."]}}